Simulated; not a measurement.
{"material": "amorphous Nb₀.₉Hf₀.₁O₂.₄₅ on monolayer WS₂", "family": "amorphous insulators on monolayer channels", "design": {"channel": "WS2", "host": "Nb", "guest": "Hf", "share": 0.1, "nitrogen": 0}, "what": "one periodic stack of amorphous Nb₀.₉Hf₀.₁O₂.₄₅ and monolayer WS₂, with two interfaces", "formula": "Hf3Nb28W12H8O80S24", "method": "A stack is periodic, with one perfect trigonal prismatic sheet of 12 formula units between the two faces of a film of the insulator. The film was melted and quenched alone by the learned potential PET-MAD, with every mass set to 25 u, and four hydrogens on each face, which extra anions balance (two H₂O in an oxide). Restraints kept it within 21 Å, the anions apart, and each hydrogen on an anion near its face. That potential, with D3's dispersion, laid the sheet on the film and set the stack's height. Then r²SCAN+rVV10 relaxed its atoms for up to about eight steps at Γ, and r²SCAN at one other k-point lined up the sheet and the film's middle by the potentials at their atoms. The insulator's edges are medians over 6 cells of the glass alone, which PET-MAD quenched and r²SCAN relaxed. They are from PBE0 with 1/ε∞ of exact exchange, in one snapshot of PET-MAD's zero-point and 300 K vibrations. The sheet is cut from the 2H crystal, as r²SCAN+rVV10 relaxes that. Its edges are the free sheet's in HSE06, each moved as spin–orbit coupling moves r²SCAN's. The code is our DFT code, but for the crystal, the spin–orbit shifts and the glass's ε∞, which are VASP's.", "check_against_measurements": {"summary": "This method failed its check, against 20 barriers for holes by photoemission on MoS₂ and WS₂ of one or more layers. A change of insulator was 1.31 eV off (root mean square), where 0.5 was allowed and predicting no change gives 1.28. The values were 1.0 eV off, and the worst, one each of TiO₂ and ZnO, 2.5 eV. Three changes of channel on silica were 0.95 eV off, against 0.57. Six conduction edges by internal photoemission were from 0.4 eV too low to 1.4 eV too high. These figures are from before hydrogen was tethered to the anions in the melt. The channel's gap, which the barrier for electrons subtracts, is unchecked, as are the density, the permittivity and the bonds.", "properties": {}}, "caveats": ["The barriers rest on the dipoles of the film's faces, which the potential and the assumed amount of hydrogen set, and the standard errors leave that out. The potential feels no long-range field, and nothing keeps a film unpolarised. So a stack's barriers are for the film's middle, between faces whose own can differ by 2 eV. An insulator that is grown on a sheet may meet it quite differently, and its screening of the sheet's gap isn't included.", "A stack has a gap if r²SCAN gives it over 0.3 eV at its one k-point. The others are averaged in, and the mean is unsound if they are the majority.", "By our own rule, a cell is partly crystallised if its cations' strongest Bragg peak is over half a perfect crystal's. Glassy ones have 0.15 to 0.4 of it, and some lie between.", "The hybrid's gaps of these glasses can miss those of real films by about 2 eV either way. Silica's is 9.9 eV against a measured 8.9 (Afanas'ev and Stesmans, 2000).", "The quick quench leaves defects in some films, such as molecules of water, or silicon with under four anions."], "this_stack": {"electron_barrier_ev": -0.278, "hole_barrier_ev": 3.545, "r2scan_gap_at_one_k_point_ev": 1.388}, "mean_of_all_stacks": {"electron_barrier_ev": 0.0, "hole_barrier_ev": 3.264, "percent_with_a_gap": 100.0}, "partly_crystallised": false, "strongest_bragg_peak_of_the_cations": 0.291, "closest_pair_across_without_hydrogen": {"atoms": "S–O", "angstrom": 2.84}, "hydrogens_on_no_anion": 0, "oxygens_with_two_or_more_hydrogens": 1, "quench_ps": 14.4, "structure_from_learned_potential": {"lattice_angstrom": [[10.97, 0.0, 0.0], [-5.485, 9.5, 0.0], [0.0, 0.0, 25.351]], "sites_fractional": [["W", 0.1689, 0.6511, 0.0603], ["S", 0.8349, 0.3172, 0.9995], ["S", 0.837, 0.319, 0.1231], ["W", 0.3356, 0.9842, 0.0615], ["S", 0.0019, 0.6509, 0.999], ["S", 0.0036, 0.6522, 0.122], ["W", 0.1688, 0.1515, 0.0612], ["S", 0.8356, 0.8179, 0.9989], ["S", 0.836, 0.8176, 0.1219], ["W", 0.3361, 0.485, 0.0612], ["S", 0.0027, 0.1508, 0.9992], ["S", 0.0018, 0.1509, 0.1227], ["W", 0.5022, 0.818, 0.0614], ["S", 0.1695, 0.484, 0.9991], ["S", 0.1692, 0.4856, 0.1223], ["W", 0.5027, 0.3171, 0.0617], ["S", 0.1703, 0.9859, 0.9997], ["S", 0.1679, 0.9843, 0.1226], ["W", 0.6691, 0.6514, 0.0606], ["S", 0.3372, 0.3183, 0.0003], ["S", 0.3356, 0.3183, 0.1229], ["W", 0.836, 0.9846, 0.0609], ["S", 0.502, 0.652, 0.9997], ["S", 0.5032, 0.6518, 0.1226], ["W", 0.6698, 0.1509, 0.062], ["S", 0.3364, 0.8188, 0.9992], ["S", 0.3341, 0.8171, 0.1222], ["W", 0.8366, 0.4843, 0.0611], ["S", 0.503, 0.1499, 0.001], ["S", 0.5022, 0.1507, 0.1235], ["W", 0.0023, 0.8177, 0.0605], ["S", 0.669, 0.4833, 0.9999], ["S", 0.6694, 0.4852, 0.1223], ["W", 0.0022, 0.3174, 0.0609], ["S", 0.6685, 0.9844, 0.9995], ["S", 0.6695, 0.9834, 0.123], ["O", 0.9047, 0.7797, 0.3297], ["Hf", 0.0896, 0.8403, 0.8217], ["O", 0.4774, 0.0749, 0.7849], ["O", 0.5682, 0.5638, 0.772], ["O", 0.7945, 0.3511, 0.2567], ["O", 0.7947, 0.7259, 0.6838], ["O", 0.7897, 0.089, 0.5746], ["O", 0.2826, 0.2341, 0.6984], ["O", 0.285, 0.1483, 0.5945], ["O", 0.5692, 0.3272, 0.7203], ["O", 0.7023, 0.8202, 0.3968], ["Nb", 0.4763, 0.8948, 0.2783], ["O", 0.7757, 0.1021, 0.7704], ["Nb", 0.1788, 0.6929, 0.5786], ["O", 0.7713, 0.4021, 0.4535], ["O", 0.9437, 0.6498, 0.8588], ["O", 0.9624, 0.3404, 0.5122], ["Nb", 0.9294, 0.1638, 0.5253], ["Nb", 0.7042, 0.8771, 0.5795], ["O", 0.1912, 0.9797, 0.7544], ["O", 0.8401, 0.6088, 0.2309], ["O", 0.9589, 0.1081, 0.8447], ["O", 0.7616, 0.44, 0.35], ["Nb", 0.4517, 0.7279, 0.6821], ["O", 0.0305, 0.2411, 0.6564], ["Nb", 0.9594, 0.498, 0.4721], ["O", 0.0068, 0.5973, 0.5349], ["O", 0.5047, 0.5908, 0.6727], ["O", 0.8094, 0.5477, 0.7543], ["O", 0.7022, 0.5876, 0.4064], ["O", 0.0764, 0.6568, 0.7773], ["O", 0.4577, 0.77, 0.8655], ["O", 0.4017, 0.2518, 0.8039], ["O", 0.5574, 0.1968, 0.5845], ["O", 0.5788, 0.8643, 0.5319], ["O", 0.347, 0.7486, 0.629], ["O", 0.5816, 0.9696, 0.43], ["O", 0.6909, 0.8265, 0.8235], ["Nb", 0.7807, 0.8491, 0.3058], ["O", 0.0737, 0.2764, 0.7629], ["O", 0.4846, 0.3747, 0.5416], ["O", 0.1249, 0.9768, 0.8744], ["O", 0.9471, 0.4073, 0.7331], ["O", 0.9761, 0.6679, 0.4336], ["O", 0.0042, 0.4116, 0.8465], ["O", 0.1586, 0.848, 0.5801], ["O", 0.295, 0.7896, 0.4242], ["O", 0.3084, 0.7957, 0.3163], ["Nb", 0.5375, 0.2266, 0.8442], ["O", 0.5504, 0.5429, 0.8944], ["O", 0.2886, 0.6931, 0.524], ["O", 0.6343, 0.4453, 0.6375], ["Nb", 0.9147, 0.5079, 0.8146], ["Nb", 0.2227, 0.6531, 0.3725], ["O", 0.2969, 0.4871, 0.8254], ["O", 0.2252, 0.0616, 0.5011], ["O", 0.6245, 0.9018, 0.3167], ["Hf", 0.5089, 0.6282, 0.8371], ["O", 0.5027, 0.2349, 0.4628], ["O", 0.6309, 0.8659, 0.6483], ["Nb", 0.847, 0.9794, 0.7961], ["O", 0.8865, 0.028, 0.3403], ["Nb", 0.9752, 0.8658, 0.7008], ["Nb", 0.4114, 0.1593, 0.5258], ["O", 0.275, 0.8436, 0.8321], ["Nb", 0.6748, 0.2455, 0.3123], ["Nb", 0.6003, 0.3776, 0.4098], ["O", 0.7523, 0.2112, 0.6718], ["Nb", 0.8973, 0.6316, 0.3671], ["O", 0.2532, 0.5973, 0.7134], ["O", 0.7524, 0.1727, 0.3576], ["O", 0.9098, 0.0195, 0.7199], ["O", 0.4779, 0.8156, 0.7518], ["O", 0.8838, 0.918, 0.5485], ["O", 0.191, 0.2559, 0.8878], ["O", 0.6027, 0.6461, 0.3158], ["Hf", 0.0923, 0.983, 0.562], ["O", 0.7235, 0.3645, 0.8328], ["Nb", 0.5286, 0.6211, 0.3978], ["O", 0.8756, 0.0869, 0.4557], ["Nb", 0.1953, 0.2357, 0.6348], ["Nb", 0.4526, 0.8934, 0.8169], ["O", 0.0693, 0.55, 0.6314], ["O", 0.4895, 0.2653, 0.9049], ["O", 0.4625, 0.8044, 0.2205], ["Nb", 0.6608, 0.5358, 0.7181], ["O", 0.0476, 0.6167, 0.3374], ["Nb", 0.5172, 0.4928, 0.5961], ["O", 0.6316, 0.6719, 0.572], ["Nb", 0.3617, 0.1422, 0.7408], ["Nb", 0.7577, 0.0137, 0.3956], ["O", 0.5636, 0.0585, 0.8712], ["Nb", 0.4399, 0.8498, 0.4786], ["Nb", 0.6005, 0.2362, 0.6544], ["O", 0.3535, 0.5927, 0.36], ["O", 0.3153, 0.4162, 0.6099], ["O", 0.4523, 0.4239, 0.411], ["O", 0.0532, 0.9944, 0.6431], ["O", 0.4382, 0.0837, 0.6812], ["O", 0.9344, 0.8532, 0.7795], ["O", 0.475, 0.6831, 0.4542], ["O", 0.0899, 0.181, 0.5582], ["O", 0.0558, 0.7519, 0.6888], ["Nb", 0.1197, 0.3295, 0.8324], ["O", 0.0939, 0.5057, 0.4231], ["O", 0.5258, 0.2455, 0.3536], ["O", 0.8106, 0.8658, 0.2385], ["O", 0.4227, 0.9892, 0.5144], ["O", 0.5454, 0.0944, 0.2688], ["Nb", 0.0832, 0.5852, 0.7048], ["Nb", 0.9037, 0.2068, 0.7145], ["H", 0.5314, 0.6169, 0.2889], ["H", 0.8338, 0.4517, 0.2496], ["H", 0.8744, 0.7082, 0.2357], ["H", 0.7634, 0.5789, 0.2062], ["H", 0.1399, 0.0696, 0.8838], ["H", 0.5441, 0.4545, 0.9044], ["H", 0.2897, 0.3079, 0.8969], ["H", 0.5761, 0.0391, 0.9075]]}, "structure_after_r2scan": {"lattice_angstrom": [[10.97, 0.0, 0.0], [-5.485, 9.5, 0.0], [0.0, 0.0, 25.351]], "sites_fractional": [["W", 0.1738, 0.632, 0.0603], ["S", 0.8401, 0.298, 0.9991], ["S", 0.8418, 0.2996, 0.1231], ["W", 0.3402, 0.9651, 0.0613], ["S", 0.007, 0.6318, 0.9984], ["S", 0.0082, 0.6326, 0.1222], ["W", 0.1735, 0.1322, 0.0612], ["S", 0.84, 0.7987, 0.9986], ["S", 0.8413, 0.7985, 0.1224], ["W", 0.3408, 0.4661, 0.0614], ["S", 0.0069, 0.1315, 0.999], ["S", 0.0068, 0.1319, 0.1231], ["W", 0.5069, 0.7994, 0.0617], ["S", 0.1744, 0.4649, 0.9987], ["S", 0.1735, 0.4659, 0.1228], ["W", 0.5072, 0.2983, 0.0615], ["S", 0.1749, 0.9664, 0.9991], ["S", 0.1728, 0.9648, 0.123], ["W", 0.6738, 0.6325, 0.0609], ["S", 0.3411, 0.2995, 0.0], ["S", 0.3403, 0.2988, 0.1233], ["W", 0.8406, 0.9653, 0.0611], ["S", 0.5068, 0.6337, 0.9998], ["S", 0.5077, 0.6329, 0.1234], ["W", 0.6745, 0.132, 0.0619], ["S", 0.3412, 0.7998, 0.9989], ["S", 0.3382, 0.7977, 0.1225], ["W", 0.8411, 0.4655, 0.0609], ["S", 0.5081, 0.1311, 0.0004], ["S", 0.507, 0.1315, 0.1236], ["W", 0.0073, 0.7987, 0.0604], ["S", 0.6735, 0.4649, 0.9994], ["S", 0.6745, 0.4659, 0.1229], ["W", 0.0073, 0.2985, 0.0609], ["S", 0.6733, 0.9656, 0.9994], ["S", 0.6745, 0.9652, 0.1235], ["O", 0.901, 0.7888, 0.3298], ["Hf", 0.088, 0.8437, 0.8221], ["O", 0.4756, 0.0808, 0.7833], ["O", 0.5685, 0.5767, 0.7696], ["O", 0.8076, 0.3529, 0.2594], ["O", 0.7955, 0.7323, 0.6831], ["O", 0.7848, 0.0957, 0.5741], ["O", 0.2802, 0.2398, 0.6982], ["O", 0.2837, 0.1552, 0.5939], ["O", 0.565, 0.3331, 0.7193], ["O", 0.699, 0.825, 0.3984], ["Nb", 0.4736, 0.9019, 0.2797], ["O", 0.772, 0.1037, 0.7699], ["Nb", 0.1728, 0.6988, 0.5783], ["O", 0.7692, 0.41, 0.4514], ["O", 0.944, 0.6553, 0.859], ["O", 0.9588, 0.3489, 0.5122], ["Nb", 0.9267, 0.1732, 0.5256], ["Nb", 0.7009, 0.8839, 0.5792], ["O", 0.1869, 0.9841, 0.7529], ["O", 0.8464, 0.6112, 0.2389], ["O", 0.9556, 0.1147, 0.8452], ["O", 0.7549, 0.4453, 0.3483], ["Nb", 0.4488, 0.7328, 0.6814], ["O", 0.0271, 0.2467, 0.6565], ["Nb", 0.9561, 0.5076, 0.4712], ["O", 0.0017, 0.6057, 0.5349], ["O", 0.5029, 0.5968, 0.6714], ["O", 0.8064, 0.5513, 0.7542], ["O", 0.6981, 0.5932, 0.4052], ["O", 0.0741, 0.6629, 0.7769], ["O", 0.4521, 0.7709, 0.8636], ["O", 0.4006, 0.2567, 0.8036], ["O", 0.5558, 0.2047, 0.5843], ["O", 0.5736, 0.8683, 0.5319], ["O", 0.3433, 0.7519, 0.6286], ["O", 0.5763, 0.9724, 0.43], ["O", 0.6914, 0.833, 0.8256], ["Nb", 0.7754, 0.8552, 0.305], ["O", 0.0703, 0.2814, 0.7629], ["O", 0.4815, 0.3819, 0.5412], ["O", 0.1231, 0.9842, 0.8722], ["O", 0.9433, 0.4129, 0.7342], ["O", 0.9725, 0.6768, 0.4327], ["O", 0.0071, 0.4193, 0.8468], ["O", 0.1565, 0.8565, 0.581], ["O", 0.2884, 0.7935, 0.4247], ["O", 0.3023, 0.8028, 0.3167], ["Nb", 0.5376, 0.2294, 0.8439], ["O", 0.5526, 0.5384, 0.8895], ["O", 0.2825, 0.6984, 0.5241], ["O", 0.6333, 0.4518, 0.6369], ["Nb", 0.9139, 0.5114, 0.8154], ["Nb", 0.2176, 0.6598, 0.3716], ["O", 0.298, 0.4901, 0.8255], ["O", 0.2227, 0.0688, 0.5007], ["O", 0.6201, 0.9097, 0.3202], ["Hf", 0.5092, 0.6316, 0.8366], ["O", 0.5022, 0.2431, 0.4633], ["O", 0.6282, 0.8727, 0.648], ["Nb", 0.8471, 0.9837, 0.7972], ["O", 0.8824, 0.0343, 0.3407], ["Nb", 0.9766, 0.8739, 0.7009], ["Nb", 0.4087, 0.1664, 0.526], ["O", 0.2771, 0.854, 0.8303], ["Nb", 0.6773, 0.2518, 0.3126], ["Nb", 0.5949, 0.3815, 0.4086], ["O", 0.7514, 0.2187, 0.6726], ["Nb", 0.8902, 0.6381, 0.3664], ["O", 0.2508, 0.6024, 0.7135], ["O", 0.7502, 0.1803, 0.3605], ["O", 0.9091, 0.0247, 0.7204], ["O", 0.4798, 0.8216, 0.7506], ["O", 0.8811, 0.9254, 0.5493], ["O", 0.1926, 0.259, 0.8862], ["O", 0.5964, 0.6539, 0.3156], ["Hf", 0.0898, 0.9901, 0.5615], ["O", 0.7239, 0.3727, 0.8339], ["Nb", 0.5241, 0.6272, 0.3974], ["O", 0.8728, 0.0918, 0.4569], ["Nb", 0.1922, 0.2413, 0.6352], ["Nb", 0.4542, 0.8986, 0.8161], ["O", 0.0666, 0.556, 0.6315], ["O", 0.4828, 0.2533, 0.9051], ["O", 0.4655, 0.8085, 0.224], ["Nb", 0.6617, 0.5436, 0.7174], ["O", 0.0407, 0.6221, 0.3373], ["Nb", 0.5163, 0.5, 0.5959], ["O", 0.6302, 0.6792, 0.5719], ["Nb", 0.3599, 0.1471, 0.7412], ["Nb", 0.7562, 0.0183, 0.3959], ["O", 0.5694, 0.0632, 0.8687], ["Nb", 0.4353, 0.8556, 0.478], ["Nb", 0.5989, 0.2425, 0.6543], ["O", 0.3493, 0.6004, 0.3599], ["O", 0.3135, 0.4209, 0.6099], ["O", 0.4483, 0.4295, 0.4097], ["O", 0.054, 0.0026, 0.6431], ["O", 0.4348, 0.0902, 0.68], ["O", 0.9329, 0.8574, 0.7796], ["O", 0.4699, 0.6879, 0.454], ["O", 0.0862, 0.1876, 0.559], ["O", 0.0532, 0.7569, 0.6889], ["Nb", 0.1204, 0.3351, 0.8325], ["O", 0.088, 0.5115, 0.4226], ["O", 0.5232, 0.2479, 0.3538], ["O", 0.8013, 0.8777, 0.2383], ["O", 0.419, 0.9955, 0.5145], ["O", 0.5454, 0.1012, 0.2697], ["Nb", 0.0801, 0.5894, 0.7052], ["Nb", 0.9012, 0.2111, 0.7152], ["H", 0.524, 0.6276, 0.2891], ["H", 0.8491, 0.4529, 0.2507], ["H", 0.913, 0.71, 0.2337], ["H", 0.7757, 0.5883, 0.212], ["H", 0.1435, 0.0773, 0.8841], ["H", 0.553, 0.46, 0.9069], ["H", 0.2909, 0.3137, 0.896], ["H", 0.5805, 0.0447, 0.9053]]}, "definitions": "The barrier for holes is the channel's valence edge less the insulator's, and that for electrons is the insulator's conduction edge less the channel's. By our own rule, the glass's valence edge passes over one filled level for every 20 anions, which in oxides usually puts it 0.2 to 0.7 eV under the highest, and with nitrogen can put it further. Its conduction edge passes over up to as many empty levels that are spread over fewer than ten atoms.", "run_times": ["r²SCAN and HSE06 on the channel in our DFT code, 2 runs (3 to 12 atoms): 22 to 28 s each on 16 vCPUs (AMD EPYC, Intel Xeon).", "melt, quench and vibrations of the glass with PET-MAD, 6 runs (100 atoms): 1,700 to 2,120 s each on 4 vCPUs (AMD EPYC).", "r²SCAN relaxation of the glass in our DFT code, 6 runs (100 atoms): 446 to 1,122 s each on 16 vCPUs (AMD EPYC, Intel Xeon).", "levels of the glass in our DFT code, once with HSE06 and twice with dielectric-dependent PBE0, 6 runs (100 atoms): 338 to 763 s each on 16 vCPUs (AMD EPYC, Intel Xeon).", "melt and quench of the film with PET-MAD, 16 runs (119 atoms): 1,902 to 2,332 s each on 4 vCPUs (AMD EPYC).", "relaxation of the sheet on the film with PET-MAD and D3, 16 runs (155 atoms): 352 to 698 s each on 4 vCPUs (AMD EPYC).", "r²SCAN+rVV10 relaxation of the stack in our DFT code, 16 runs (155 atoms): 66 to 136 s each on 16 vCPUs (AMD EPYC)."]}